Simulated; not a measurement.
{"formula": "BaCa4Co2N4", "space_group": "P4/ncc", "property": "band gap", "method": {"name": "HSE06, without phonons or spin–orbit coupling", "program": "dft", "known_error": "In our tests on 44 magnetic insulators of 3d metals, HSE06 missed the measured gap, mostly an edge of absorption, by 0.7 eV on average, and was usually too wide."}, "notes": ["Whether the gap is direct is judged in the zone of the magnetic cell, which is twice as large as the crystal's primitive cell and folds its bands.", "HSE06 can open a false gap in a magnetic chalcogenide, pnictide or intermetallic compound of V, Cr, Fe, Co or Ni that is really a metal, or make a real gap far too wide: in one of our tests three times the measured one.", "The remaining notes are on the crystal's structure and ground state.", "r²SCAN can choose the wrong magnetic order, or give one to a crystal that really has none."], "structure": {"origin_choice": 2, "cell": {"a": 8.317, "c": 12.102}, "sites": [["Ba", "4c", 0.25, 0.25, 0.156], ["Ca", "16g", 0.0844, 0.6302, 0.0944], ["Co", "8f", 0.0931, 0.9069, 0.25], ["N", "16g", 0.069, 0.6257, 0.8951]], "relaxed_in": "r²SCAN", "starting_structure": "a measured one from the Crystallography Open Database"}, "values": {"band_gap_eV": 1.74, "gap_type": "direct", "least_direct_gap_eV": 1.74}, "ground_state": {"method": "r²SCAN", "program": "dft", "energy_above_hull_meV_per_atom": 0, "band_gap_eV": 0.74, "magnetic_order": "antiferromagnetic"}, "run_times": {"this_property": ["HSE06 single point with band energies (88 atoms, 2 k-points, bands at 1 k-point, spin-polarised): 2.5 min on 32 vCPUs (AMD EPYC)."]}}